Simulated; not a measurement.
{"property": "binding of a point defect to a dislocation", "host": "GaP", "host_structure": "zinc-blende", "dislocation": "90° Shockley partial", "burgers_vector": "1/6⟨112⟩, 2.23 Å long", "line": "⟨110⟩", "glide_plane": "{111}", "core": "Ga core", "form": "glide set, with the double-period reconstruction", "defect": "interstitial O", "series": ["Interstitials at the 90° Shockley partial (Ga core; double period) in GaP, by defect", "Interstitial O at the dislocations of GaP, by dislocation"], "definition": "The defect's energy in the perfect crystal less that at its best place found at the core, each over the same cell without it, so that a positive value means attraction. The defect is defined by the atoms added and removed, and may take any shape. The main value has the Fermi level at the middle of each method's own gap, and on each side the charge that HSE06 makes stable there, among those found. The cores' own bands keep their filling.", "cell": "A periodic cell of 576 atoms, 15.4 Å long along the line, has two straight dislocations of opposite sign, joined by a ribbon of intrinsic stacking fault. Each lies 19 Å from the nearest other, and the cell was strained to cancel its mean stress, except along the line. The two cores are chemically unlike, and can carry opposite charges, which shifts each one's electrostatic potential. One dislocation takes the defect.", "method": "Plane-wave PAW DFT in our DFT code, at 0 K, with no vibrations or spin–orbit coupling. Every run has a cutoff of 330 eV (the middle of its fade, and below the program's default for many elements) and Gaussian smearing of 0.01 eV. r²SCAN relaxed the structures, at its own lattice. The values in HSE06 and a dielectric-dependent r²SCAN hybrid (10.7% exact exchange, which is 1/ε∞ in r²SCAN) are single points on those. Each supercell's energy follows our DFT code's search for lower electronic states, magnetic ones included. The reference is a perfect supercell of 576 atoms with the same length along the line. Forces are under 0.02 eV/Å, at the k-point (¼, ¼, ¼). Charged cells have Kumagai and Oba's correction, with r²SCAN's static permittivity (a mean of 11.4), and the two cells are aligned by the potential at the atoms farthest from the cores. A charge counts only where our own test finds its carriers bound to the defect, and not spread through the cell or along a core. A carrier that only a hybrid's own relaxation would trap is missed.", "search": "At the core the learned potential PET-MAD made 96 relaxations, from unlike hollows and other places and from random leaps. At each charge of the main search another learned potential relaxed 76 starts. In 144 more in all, the interstitial had changed places with a near atom. DFT relaxed 17 structures: the lowest of those, and at other charges its own lowest and some with a bond opened. The perfect crystal was searched likewise, with 9 in DFT.", "known_errors": "This kind of calculation missed its small check against measurements. In Si, r²SCAN binds neutral O 44% and neutral B 90% more strongly than measured, and neutral Au 53% more weakly, though measurements average over sites. A weaker check of sites, mostly against images of nitride alloys, passed with 9 of 10: in eight cases in GaN, AlN and diamond (four from one experiment) r²SCAN puts the solute on the observed side of the core, as its size alone would, and in GaN it picks the dislocation that gathers more Al, but not the one that gathers more Mg. Binding energies in other hosts, and the charge levels, are unchecked. In 15 repeats, a cell with 1.8 times the atoms changed r²SCAN's binding by 0.025 eV (3%) on average, and by up to 0.08 eV (20%) for a charged dopant in GaAs. In 5, a longer line changed it by 0.016 eV (1%) on average. In 29 random cases, two searches from different seeds, one twice as wide and neither with exchanges of atoms, gave main values within 0.05 eV in 25. For a vacancy and an interstitial in SiC they differed by 0.6 and 0.7 eV (19 and 66%). In 6 cases the energy at some charge differed by over 0.1 eV, so the other charges and the levels are less sure. On 67 bindings in 14 semiconductors, r²SCAN in VASP differed by 0.024 eV (2%) on average, and at most by 0.18 eV (43%), for Cu in InP. That leaves out five in which VASP ended in another spin state, and those in which it gave no value. In 58 tests of r²SCAN, PBEsol and RPBE on small cells, these settings gave forces within 0.5% of those at 600 eV with the default cores.", "charge": {"at_the_core": 0, "in_the_perfect_crystal": 0}, "binding_energy_eV": {"r²SCAN": 1.08, "HSE06": 1.08, "dielectric-dependent r²SCAN hybrid": 1.11}, "by_charge": {"+3": {"r²SCAN at the core": "3 Ga at 1.84–1.99 Å, 1.0 μB, but not stable while the clean core is neutral, so the core itself may hold these carriers", "r²SCAN in the perfect crystal": "not calculated"}, "+2": {"r²SCAN at the core": "3 Ga at 1.84–1.98 Å, 0.0 μB", "r²SCAN in the perfect crystal": "not calculated"}, "0": {"r²SCAN at the core": "1 P + 1 Ga at 1.58–1.87 Å, 0.0 μB", "r²SCAN in the perfect crystal": "1 P + 1 Ga at 1.57–1.82 Å, 0.0 μB", "binding_eV": {"r²SCAN": 1.08, "HSE06": 1.08}}, "−1": {"r²SCAN at the core": "not calculated", "r²SCAN in the perfect crystal": "4 Ga at 2.01–2.08 Å, 1.0 μB, and metastable, as freeing carriers to a band gains 1.31 eV"}, "−2": {"r²SCAN at the core": "changes the other dislocation's bonds, probably by passing carriers to it", "r²SCAN in the perfect crystal": "4 Ga at 2.04–2.05 Å, 0.0 μB"}}, "charge_levels": {"about": "Transitions between the charges that count, in eV above the perfect crystal's valence edge, so with no shallow, hydrogen-like ones. HSE06 has only the charges that r²SCAN makes stable, or nearly so, in or near its gap, at the core or in the crystal. The core's are given only within the window in which the clean core stays neutral, as judged by the clean array's bands and by opening a bond to trap two carriers.", "r²SCAN": {"crystal's_gap": 1.85, "in_the_perfect_crystal": {"0/−2": 1.68}, "window": [0.45, 1.27], "at_the_core": {"+2/0": 0.74}, "binding_eV_with_the_Fermi_level_at_the_window's_ends": [1.08]}, "HSE06": {"crystal's_gap": 2.23, "in_the_perfect_crystal": {"0/−2": 2.02}, "window": [0.75, 1.72], "at_the_core": {"+2/0": 1.02}, "binding_eV_with_the_Fermi_level_at_the_window's_ends": [1.08]}}, "by_place": {"about": "r²SCAN's binding at each unlike place that it relaxed, with the charge 0 there and in the perfect crystal. It leaves out 1 where the defect didn't hold that charge or the other dislocation changed, which may be lower.", "columns": ["x from the core's middle (Å)", "y", "the clean site's volume (% over the crystal's)", "nearest atoms", "binding (eV)"], "rows": [[-1.4, -2.4, 5.0, "1 P + 1 Ga at 1.58–1.87 Å", 1.08], [2.1, -2.6, 3.2, "1 P + 1 Ga at 1.58–1.85 Å", 0.98], [1.5, 0.0, 2.9, "2 Ga at 1.78–1.82 Å", 0.92], [-1.8, -0.1, 2.8, "2 Ga at 1.81 Å", 0.83], [0.8, -2.4, 4.7, "1 P + 1 Ga at 1.58–1.85 Å", 0.74]]}, "structures_in_r²SCAN": {"about": "Of the main states. Atoms are given in Å from the guest, with z along the line, and at the core y normal to {111}. The crystal's nearest neighbours are 2.36 Å apart. An interstitial's clean site is the six nearest atoms of the clean cell. A Löwdin charge depends on its basis, and suits only a comparison of the two places.", "clean_core": {"period_ang": 7.71, "in_7.71_ang_of_line": {"rings_of_3_4_5_or_7_atoms": {"5": 4, "7": 8}, "atoms_without_their_four_usual_neighbours": {"Ga bonded to 1 Ga and 3 P": 4}}, "shortest_and_longest_bonds_ang": {"Ga–P": [2.31, 2.51], "Ga–Ga": [2.46, 2.46]}, "least_and_greatest_bond_angle_deg": [93, 137]}, "at_the_core": {"ang_from_the_core's_middle": 2.8, "side": "away from the extra half-plane (stretched)", "clean_site's_Voronoi_volume_percent_over_the_crystal's": 5.0, "nearest_atoms": "1 P + 1 Ga at 1.58–1.87 Å", "host_atoms_that_moved_over_0.3_bonds": 0, "Lowdin_charge_e": -0.72, "moment_added_to_the_cell_muB": 0.0, "atoms": ["O 0.00 0.00 0.00", "P -1.30 -0.91 -0.03", "Ga 1.86 0.02 -0.15", "Ga -2.38 -0.18 -1.99", "Ga -2.43 -0.20 1.93", "P 2.17 2.30 -0.39", "P 2.58 -0.88 1.90", "Ga 0.69 3.10 1.23", "Ga -0.98 -3.28 -0.04", "Ga -1.53 3.08 0.17", "P 2.58 -0.88 -2.17", "P -2.56 2.19 -1.83", "Ga 1.12 -0.12 3.67", "P -2.81 2.14 1.93", "P -1.12 -0.97 3.79", "P 0.52 2.17 3.45", "Ga 1.12 -0.11 -4.00", "P -1.12 -0.97 -3.89"]}, "in_the_perfect_crystal": {"nearest_atoms": "1 P + 1 Ga at 1.57–1.82 Å", "host_atoms_that_moved_over_0.3_bonds": 0, "Lowdin_charge_e": -0.74, "moment_added_to_the_cell_muB": 0.0, "relaxation_volume_from_the_cell's_pressure_ang3": 12.5, "atoms": ["O 0.00 0.00 0.00", "P 0.22 1.50 0.42", "Ga 0.25 -1.74 0.46", "Ga -0.90 2.13 -1.52", "P 1.41 -2.21 -1.50", "P -2.04 -2.21 0.49", "Ga 2.51 1.98 0.48", "Ga -0.87 1.97 2.44", "P 1.39 -2.11 2.45", "P 0.24 1.12 -3.34", "P -3.05 1.12 -1.44", "Ga 0.25 -1.26 -3.33", "Ga -3.04 -1.26 -1.43", "P 3.57 1.09 -1.44", "P -3.06 1.09 2.40", "Ga 3.58 -1.29 -1.44", "Ga -3.07 -1.29 2.41"]}}, "run_times": ["r²SCAN relaxation of the host alone in the dipole's cell, with a search for lower electronic states, in our DFT code (576 atoms): 44 s on one H200.", "a search of a defect's sites and shapes, with the learned potential PET-MAD, 2 runs (576 atoms): 653 to 916 s each on 16 vCPUs (AMD EPYC, AMD EPYC 9755).", "r²SCAN relaxation of the defect in the dipole's cell, with a search for lower electronic states, in our DFT code, 17 runs (577 atoms): 44 to 169 s each on one H100.", "relaxations with a learned potential, and not DFT, 13 runs (577 atoms): 7 to 26 s each on one shared H100.", "r²SCAN relaxation of the host after the guest has left, in the dipole's cell, with a search for lower electronic states, in our DFT code, 4 runs (576 atoms): 57 to 85 s each on one H100.", "HSE06 single point of the defect in the dipole's cell, with a search for lower electronic states, in our DFT code, 3 runs (577 atoms): 101 to 110 s each on one H100.", "HSE06 single point of the host alone in the dipole's cell, with a search for lower electronic states, in our DFT code (576 atoms): 79 s on one H200.", "r²SCAN relaxation of carriers that the clean core traps, in the dipole's cell, with a search for lower electronic states, in our DFT code, 2 runs (576 atoms): 54 to 75 s each on one H200.", "HSE06 single point of carriers that the clean core traps, in the dipole's cell, with a search for lower electronic states, in our DFT code (576 atoms): 81 s on one H200.", "dielectric-dependent r²SCAN hybrid single point of the defect in the dipole's cell, with a search for lower electronic states, in our DFT code (577 atoms): 130 s on one H100.", "dielectric-dependent r²SCAN hybrid single point of the host alone in the dipole's cell, with a search for lower electronic states, in our DFT code (576 atoms): 105 s on one H200.", "r²SCAN relaxation of the host alone in the perfect supercell, with a search for lower electronic states, in our DFT code (576 atoms): 35 s on one H200.", "r²SCAN relaxation of the defect in the perfect supercell, with a search for lower electronic states, in our DFT code, 8 runs (577 atoms): 43 to 131 s each on one H200.", "r²SCAN relaxation of the defect in the perfect supercell, with a search for lower electronic states, in our DFT code (577 atoms): 48 s on one H100.", "HSE06 single point of the defect in the perfect supercell, with a search for lower electronic states, in our DFT code (577 atoms): 90 s on one H200.", "HSE06 single point of the host alone in the perfect supercell, with a search for lower electronic states, in our DFT code (576 atoms): 79 s on one H200.", "HSE06 single point of the defect in the perfect supercell, with a search for lower electronic states, in our DFT code (577 atoms): 99 s on one H100.", "dielectric-dependent r²SCAN hybrid single point of the defect in the perfect supercell, with a search for lower electronic states, in our DFT code (577 atoms): 122 s on one H200.", "dielectric-dependent r²SCAN hybrid single point of the host alone in the perfect supercell, with a search for lower electronic states, in our DFT code (576 atoms): 112 s on one H200."]}